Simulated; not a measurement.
{"formula": "Sr2AgCuSe2F2", "space_group": "P-4m2", "property": "Seebeck coefficient against doping and temperature", "of": {"carriers": "holes"}, "method": {"name": "Boltzmann equation at a constant relaxation time, on HSE06's bands with spin–orbit coupling, as our own script fitted them to its levels and r²SCAN's", "program": "The DFT code and BoltzTraP2 26.3.1", "known_error": "In our only tests with gaps over 1 eV in r²SCAN, on three oxides and TiCoSb, whose gaps reach 2.2 eV, it fell short of all 14 measured coefficients, typically by a third. Our checks add no k-points between the lines that a note describes, so a value can occasionally be off by several times what they show, above all where many bands cross near an edge, as in a supercell."}, "notes": ["Each mass is that of one parabolic band with as many holes and the same conductivity or Seebeck coefficient.", "While one sign of carrier conducts, the coefficient depends on how the relaxation time changes with energy, and not on its length. The second set of values has scattering in proportion to the density of states, which in doped crystals missed measurements by more, nearly always falling short, and sometimes had the wrong sign.", "Doping only moves the Fermi level in the static crystal's bands, which is crude at 10²¹ per cm³. Phonon drag and polarons are left out, and whether the crystal can be so doped or so heated isn't calculated.", "The remaining notes are on the crystal's structure and ground state.", "r²SCAN puts Cu's and Ag's filled d levels too high, so such a compound's gap is typically 0.6 to 1.1 eV too narrow, and can close."], "caution": "Some of these results are doubtful; see the notes after them.", "structure": {"cell": {"a": 4.11, "c": 9.107}, "sites": [["Ag", "1a", 0, 0, 0], ["Sr", "2g", 0, 0.5, 0.3463], ["Cu", "1b", 0.5, 0.5, 0], ["Se", "2g", 0, 0.5, 0.815], ["F", "1c", 0.5, 0.5, 0.5], ["F", "1d", 0, 0, 0.5]], "relaxed_in": "r²SCAN", "starting_structure": "a calculated one from the Open Quantum Materials Database"}, "values": {"net_doping_per_cm3": [1e+18, 1e+19, 1e+20, 1e+21], "seebeck_coefficient_microvolt_per_K": {"300 K": [539, 342, 161, 63], "600 K": [648, 450, 260, 107], "900 K": [708, 510, 315, 138]}, "seebeck_coefficient_with_scattering_by_density_of_states_microvolt_per_K": {"300 K": [490, 293, 113, 38], "600 K": [583, 385, 196, 69], "900 K": [644, 446, 253, 97]}, "seebeck_coefficient_by_axis_microvolt_per_K": {"a": {"300 K": [539, 342, 161, 63], "600 K": [648, 450, 260, 106], "900 K": [708, 510, 315, 138]}, "c": {"300 K": [null, null, null, null], "600 K": [null, null, null, null], "900 K": [null, null, null, null]}}, "conductivity_over_relaxation_time_1e18_per_ohm_m_s": {"300 K": [0.03, 0.29, 2.7, 22], "600 K": [0.025, 0.25, 2.4, 22], "900 K": [0.023, 0.23, 2.3, 21]}, "conductivity_over_relaxation_time_by_axis_1e18_per_ohm_m_s": {"a": {"300 K": [0.044, 0.44, 4.0, 34], "600 K": [0.038, 0.38, 3.6, 33], "900 K": [0.034, 0.34, 3.4, 31]}, "c": {"300 K": [null, null, null, null], "600 K": [null, null, null, null], "900 K": [null, null, null, null]}}, "fermi_level_below_the_valence_band_top_eV": {"300 K": [-0.1, -0.04, 0.03, 0.19], "600 K": [-0.26, -0.14, -0.01, 0.18], "900 K": [-0.44, -0.27, -0.08, 0.16]}, "conductivity_mass_in_electron_masses": {"300 K": [0.95, 0.96, 1.0, 1.3], "600 K": [1.1, 1.1, 1.2, 1.3], "900 K": [1.2, 1.2, 1.2, 1.4]}, "seebeck_mass_in_electron_masses": {"300 K": [1.4, 1.4, 1.5, 2.2], "600 K": [1.7, 1.7, 1.7, 1.9], "900 K": [1.8, 1.8, 1.8, 1.8]}, "highest_power_factor_over_relaxation_time_1e10_W_per_m_K2_s": {"300 K": 9.1, "600 K": 26, "900 K": 40}, "doping_at_that_power_factor_per_cm3": {"300 K": 8e+20, "600 K": 7e+20, "900 K": 8e+20}, "seebeck_coefficient_at_that_power_factor_microvolt_per_K": {"300 K": 70, "600 K": 125, "900 K": 155}, "with_a_coefficient_of_at_least_100_microvolt_per_K": {"highest_power_factor_over_relaxation_time_1e10_W_per_m_K2_s": {"300 K": 7.6}, "doping_at_that_power_factor_per_cm3": {"300 K": 3e+20}, "seebeck_coefficient_at_that_power_factor_microvolt_per_K": {"300 K": 100}}, "gap_of_these_bands_eV": 2.11}, "ground_state": {"method": "r²SCAN", "program": "dft", "energy_above_hull_meV_per_atom": 29, "magnetic_order": "none"}, "notes_on_the_results": {"notes": ["The bands are r²SCAN's, corrected by a fit to HSE06's own levels at 40 k-points. Near the edges the fit misses a point that is left out of it by about 2 meV, on average.", "The bands have a gap of 2.11 eV, against a gap of 1.47 eV in r²SCAN with spin–orbit coupling.", "Within 0.3 eV of their top, the valence bands have maxima at Γ (one valley) and at Γ (one valley, 0.15 eV lower).", "The sums count the calculated bands' states within 1.2 eV of the band edges, with BoltzTraP2's limit on the Fermi function's argument (fd._FD_XMAX) set to 60. For the second set, our script finds the mean squared velocity at each energy in bins of 0.005 meV, on up to eight randomly shifted k-meshes.", "BoltzTraP2 interpolated the bands from 509 k-points that symmetry leaves distinct, and misses further points near the edges by about 1 meV. The crystal's lattice planes lie up to 9.1 Å apart, so each k-point near a band edge was put on a line of 16 across the zone, at right angles to those planes. As a check, the sums were repeated with lines of half as many, and with a Fourier series that is smoother from one line to the next, each time with other random shifts. That changes the given tables of Seebeck coefficients and conductivities by 1% or less, with a coefficient's size taken as at least 86 μV/K and at most 500. The values along an axis are null wherever it conducts under 2% as well as the best, since the fit's errors of a few meV can exceed the bands' own dispersion along it.", "The values without an axis are for grains of all orientations side by side. It can conduct under 5% as well along c as it does at best, so the coefficient there is of little use.", "The highest power factor is sought among the dopings of 10¹⁷ to 10²¹ per cm³ that give the coefficient the carriers' own sign, and leave the Fermi level within 0.5 eV of the gap. At 300 K its coefficient is under 100 μV/K in size, so the carriers' own conduction of heat would leave a poor thermoelectric."]}, "run_times": {"this_property": ["r²SCAN+SOC single point with band energies, 4 runs (8 atoms, 64 k-points): from 11 s (bands at 40 k-points) to 28 s (bands at 66 k-points) on 16 vCPUs, summing to 69 s.", "r²SCAN+SOC single point with band energies, 2 runs (8 atoms, 64 k-points): 27 s (bands at 5 k-points) and 32 s (bands at 10 k-points) on 4 vCPUs (Intel Xeon).", "Gaussian-process model of a hybrid's correction to the bands, 3 runs: 1 to 2 s each on 4 vCPUs (AMD EPYC), summing to 5 s.", "HSE06+SOC single point with band energies, 2 runs (8 atoms, 32 k-points, light settings): 64 s (bands at 18 k-points) and 2.5 min (bands at 12 k-points) on 16 vCPUs.", "r²SCAN+SOC single point with band energies, 3 runs (8 atoms, 64 k-points): from 56 s (bands at 118 k-points) to 64 s (bands at 117 k-points) on 16 vCPUs (Intel Xeon), summing to 2.9 min.", "BoltzTraP2, band interpolation and Boltzmann transport, 3 runs (8 atoms, 10 bands): from 17 s to 18 s (both of those: 509 irreducible k-points) on 4 vCPUs (AMD EPYC), summing to 52 s.", "BoltzTraP2, band interpolation and search for valleys (8 atoms, 10 bands, 163 irreducible k-points): 4 s on 4 vCPUs (AMD EPYC).", "Together these used 2.2 vCPU-hours."]}}